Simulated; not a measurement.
{"formula": "K2PdBr6", "space_group": "Fm-3m", "property": "orbital make-up of the electronic states", "method": {"name": "r²SCAN+rVV10, with Löwdin's projections of the states", "program": "our DFT code", "known_error": "In our tests on 61 crystals, our DFT code and VASP agreed within 0.05 eV on a centre and 1 point on a share nine times in ten, but another choice of orbitals often changes a share by 10 to 60% of itself, and typically moves a centre by 0.1 eV, or by 0.3 for an early metal's d and 0.7 for a metal's p."}, "notes": ["Our DFT code projects the states on free atoms' orbitals, made orthogonal by Löwdin's method, and our own script averages over energy, so counts and shares are approximate.", "A shell's centre is the mean energy of the middle 80% of its filled states, over all its element's atoms, and its marks are the means around their 10% and 90% points. Its count includes its share of the bonds, so a formally empty shell has one too.", "Energies are from the valence-band top, and states are counted down to −12 eV, or −17 for K 3p and Br 4p. A shell may have gaps between its marks, so its centre is a mean and needn't be a level. Weight in a distant band can pull a mark far out, and the centre too.", "The shares of the highest filled and the lowest empty state are means over any states that are degenerate with them. Those within 0.3 eV can differ, since a flatter band nearby can outweigh that state.", "The rest of the states lies in shells that aren't named, such as most elements' outer s, or in no orbital, as between the atoms. Most metals' empty p shells aren't projected on, so their neighbours' counts and shares take in part of that weight.", "These states are calculated without spin–orbit coupling, which would split Br 4p."], "caution": "The crystal's structure or ground state is in some doubt; see the notes after the results.", "structure": {"cell": {"a": 10.183}, "sites": [["K", "8c", 0.25, 0.25, 0.25], ["Pd", "4a", 0, 0, 0], ["Br", "24e", 0.2432, 0, 0]], "relaxed_in": "r²SCAN+rVV10", "starting_structure": "a calculated one from the Materials Project"}, "values": {"filled_shells": {"K 3p": {"electrons_per_atom": 6.0, "centre_eV": -12.33, "lower_mark_eV": -12.4, "upper_mark_eV": -12.3}, "Pd 4d": {"electrons_per_atom": 8.5, "centre_eV": -3.63, "lower_mark_eV": -4.6, "upper_mark_eV": -1.2}, "Br 4p": {"electrons_per_atom": 5.4, "centre_eV": -1.68, "lower_mark_eV": -4.0, "upper_mark_eV": -0.4}}, "shares_within_0.3_eV_of_the_valence_band_top_percent": {"Br 4p": 99}, "shares_within_0.3_eV_of_the_conduction_band_bottom_percent": {"Br 4p": 60, "Pd 4d": 35, "the rest": 6}, "shares_of_the_highest_filled_state_percent": {"Br 4p": 100}, "shares_of_the_lowest_empty_state_percent": {"Br 4p": 56, "Pd 4d": 38, "the rest": 7}}, "ground_state": {"method": "r²SCAN+rVV10", "program": "our DFT code", "energy_above_hull_meV_per_atom": 0, "magnetic_order": "none"}, "notes_on_the_results": {"notes": ["The highest energy at which K 3p holds most of the states is −12.28 eV, and the next band begins 7.35 eV above that.", "The remaining notes are on the crystal's structure and ground state.", "In r²SCAN+rVV10, a gap as narrow as this crystal's is often half the real one, or less."]}, "run_times": {"this_property": ["Our DFT code, r²SCAN+rVV10 single point with density of states (9 atoms, 5×5×5 k-mesh, 10×10×10 k-mesh for the density of states): 5 s on 16 vCPUs (AMD EPYC)."]}}